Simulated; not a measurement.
{"reaction": "ZnMeEt → ZnHMe + C2H4", "what": "β-Hydride elimination from Et in ethyl(methyl)zinc, in the gas", "ligands": {"Me": "methyl", "Et": "ethyl"}, "about": "Each species is calculated as one uncharged molecule in vacuum, in its lowest form found, whatever its form in a real solid, liquid or vapour. Molecules are chosen to fill series, and some have never been made.", "series": ["β-Hydride elimination from X in ZnMeX, in the gas", "β-Hydride elimination from Et in ZnEtZ, in the gas"], "method": {"program": "The DFT code, in Gaussian basis sets, with all electrons and scalar relativity (X2C).", "structures": "Shapes, conformers and spins were searched with the learned potential OrbMol-v2. The lowest few of each spin were then relaxed in PBE0-D3(BJ), which also gave the harmonic vibrations. That used x2c-TZVPPall on C and H, and the energies' basis on other atoms.", "energies": "Single points on those structures, each with a search for lower electronic states, in x2c-TZVPPall (quadruple zeta from K on) with added diffuse functions, and with no counterpoise correction. Open shells are unrestricted, and so is a singlet where that lowers it. Each species has the spin that is lowest in ωB97M-V, which is the main method. ωB97M(2) is a double hybrid.", "CCSD(T)": "On restricted Hartree–Fock orbitals, in x2c-TZVPPall, plus MP2's change on going to x2c-QZVPPall with added diffuse functions. Hf to Hg instead have cc-pwCVTZ-PP and cc-pwCVQZ-PP, with core potentials. The valence is correlated, with any shells just under it, and the rest is frozen. It isn't extrapolated to a complete basis.", "thermal_terms": "An ideal gas at 1 bar, of rigid rotors with PBE0-D3(BJ)'s unscaled harmonic vibrations. The entropy of modes under about 100 cm⁻¹ is damped by Grimme's formula. Only one conformer counts, so entropies and free energies of floppy molecules are rough. All the methods share these terms, and the spin–orbit shift.", "charges_and_bond_orders": "Intrinsic charges and spin populations come from the DFT code's own form of intrinsic atomic orbitals, and bond orders are Wiberg–Mayer indices in similar orbitals.", "spin_orbit_coupling": "Only degenerate radicals' first-order lowering is counted, from their PBE0 orbitals, or for a free atom from the DFT code's built-in PBE atom."}, "check_against_measurements": "This kind of step is unchecked, as the check had no such case. On 16 measured enthalpies of reductive elimination (of H2, CH4, SiH4 or a halogen, mostly from groups 13 and 14), ωB97M-V is off by a mean of 11 kJ/mol (3.7%), and passes the marks that were set beforehand.", "check_of_the_search": "Of 139 random reactions that were searched again, with 2.5 times the effort and other random starts, 0 of 263 species and 2 of 32 saddles came out over 4 kJ/mol lower. The largest fall in a barrier was 41 kJ/mol (13%). The reaction enthalpies moved by a mean of 0.1 kJ/mol (0.04%). That leaves out 1 whose repeat hadn't ended.", "products_less_reactants": {"enthalpy_at_298_K_kJ_per_mol": {"ωB97M-V": 99.2, "PBE0-D3(BJ)": 114.9, "r²SCAN-D4": 107.5, "ωB97M(2)": 104.4, "CCSD(T)": 105.7}, "agreement": "The 5 values agree on its sign. They span 16 kJ/mol, or 16% of ωB97M-V's.", "its_parts_kJ_per_mol": {"ωB97M-V electronic energy": 116.0, "spin–orbit shift": 0.0, "PBE0-D3(BJ) zero-point energy": -18.3, "heating to 298 K": 1.6}, "PBE0-D3(BJ)_entropy_at_298_K_J_per_mol_K": 124, "ωB97M-V_Gibbs_energy_at_1_bar_kJ_per_mol": {"298 K": 62, "500 K": 36, "700 K": 9}, "D3(BJ)_dispersion's_part_of_PBE0's_value_kJ_per_mol": 5.8}, "barrier": {"path": "One step, in the reactant's spin, in which a hydrogen moves from the ligand's β carbon to the centre, through a four-membered ring. No other mechanism was searched, and one may be faster.", "search": "It's the lowest found in 16 tries with the learned potential OrbMol-v2, refined in PBE0-D3(BJ). It was followed downhill to both sides in PBE0-D3(BJ) too.", "check_against_measurements": "This reaction counts as unchecked, as the check had too few cases like it. A check on 9 measured activation energies (of β-hydride elimination from alkyls of B, Al and Ga, and of the decay of SiH4, Si2H6 and GeH4) missed its marks, as only 5 gave a saddle in PBE0. With ωB97M-V added for such saddles, 9 of the same cases give one, and ωB97M-V is off by a mean of 10 kJ/mol (6.3%), and most on Si2H6, whose saddle lies under its products. Its changes between like molecules are 83% off, and too few are clear for a verdict.", "from_the_separate_reactants_to_the_saddle_without_tunnelling": {"enthalpy_at_298_K_kJ_per_mol": {"ωB97M-V": 192.9, "PBE0-D3(BJ)": 189.0, "r²SCAN-D4": 175.3, "ωB97M(2)": 194.9, "CCSD(T)": 192.0}, "agreement": "The 5 values agree on its sign. They span 20 kJ/mol, or 10% of ωB97M-V's.", "its_parts_kJ_per_mol": {"ωB97M-V electronic energy": 208.0, "spin–orbit shift": 0.0, "PBE0-D3(BJ) zero-point energy": -14.0, "heating to 298 K": -1.1}, "PBE0-D3(BJ)_entropy_at_298_K_J_per_mol_K": -7, "ωB97M-V_Gibbs_energy_at_1_bar_kJ_per_mol": {"298 K": 195, "500 K": 196, "700 K": 197}, "D3(BJ)_dispersion's_part_of_PBE0's_value_kJ_per_mol": -1.2}, "saddle_in_PBE0-D3(BJ)": {"imaginary_wavenumber_cm⁻¹": 770, "breaking": [{"bond": "C–H", "length_Å": 1.672, "order": 0.43}, {"bond": "Zn–C", "length_Å": 2.102, "order": 0.19}], "forming": [{"bond": "Zn–H", "length_Å": 1.663, "order": 0.16}], "moving_hydrogen's_intrinsic_charge_e": -0.39, "centre's_intrinsic_charge_e": 1.34, "atoms_Å": "Zn 0.000 0.000 0.000; C -1.496 -1.051 0.616; H -1.807 -1.786 -0.125; H -2.339 -0.393 0.834; H -1.231 -1.568 1.540; C 1.676 1.243 -0.560; C 1.256 1.501 0.766; H 1.447 1.955 -1.344; H 2.589 0.688 -0.737; H 0.847 0.080 -1.429; H 0.661 2.381 0.974; H 1.823 1.091 1.592"}}, "rates": {"method": "Transition-state theory for this one path, with no tunnelling or recrossing. It's capped where the step or its reverse would outrun the collisions of hard spheres 5 Å across. It's the forward rate alone, in the high-pressure limit, so a small molecule at a reactor's pressure can be far slower, and a surface far faster. The rates aren't checked against measurements, and an error of 10 kJ/mol changes one 8-fold at 300 °C. The methods share their entropies, whose error can be tenfold too, and isn't in the spread.", "200 °C": {"log10_of_the_rate_per_s": {"ωB97M-V": -8.6, "PBE0-D3(BJ)": -8.2, "r²SCAN-D4": -6.7, "ωB97M(2)": -8.8, "CCSD(T)": -8.5}, "spread_across_methods_in_powers_of_ten": 2.2, "in_ωB97M-V": {"set_by": "the saddle", "ΔH_kJ_per_mol": 193, "log10_of_the_prefactor_of_exp(−ΔH/RT)_per_s": 12.7}}, "300 °C": {"log10_of_the_rate_per_s": {"ωB97M-V": -4.8, "PBE0-D3(BJ)": -4.5, "r²SCAN-D4": -3.2, "ωB97M(2)": -5.0, "CCSD(T)": -4.7}, "spread_across_methods_in_powers_of_ten": 1.8, "in_ωB97M-V": {"set_by": "the saddle", "ΔH_kJ_per_mol": 193, "log10_of_the_prefactor_of_exp(−ΔH/RT)_per_s": 12.8}}, "400 °C": {"log10_of_the_rate_per_s": {"ωB97M-V": -2.1, "PBE0-D3(BJ)": -1.8, "r²SCAN-D4": -0.7, "ωB97M(2)": -2.3, "CCSD(T)": -2.0}, "spread_across_methods_in_powers_of_ten": 1.5, "in_ωB97M-V": {"set_by": "the saddle", "ΔH_kJ_per_mol": 193, "log10_of_the_prefactor_of_exp(−ΔH/RT)_per_s": 12.8}}}, "species": [{"species": "ZnMeEt", "name": "ethyl(methyl)zinc", "formula": "C3H8Zn", "spin": "singlet", "starts_relaxed": {"by the learned potential": 24, "by DFT, until clearly higher": 1}, "in_PBE0-D3(BJ)": {"bonds_to_the_centre": [{"ligand": "Me", "count": 1, "distances_Å": {"Zn–C": 1.928}, "bond_order": 0.55, "relaxed_force_constant_N_per_m": 227, "ligand's_intrinsic_charge_e": -0.59}, {"ligand": "Et", "count": 1, "distances_Å": {"Zn–C": 1.939}, "bond_order": 0.55, "relaxed_force_constant_N_per_m": 219, "ligand's_intrinsic_charge_e": -0.57}], "angles_degrees": {"C–Zn–C": [180]}, "centre's_charge_e": {"intrinsic": 1.16, "Bader": 0.81}, "dipole_moment_D": 0.12, "highest_filled_level_eV": -6.81, "orbital_gap_eV": 6.48, "zero_point_energy_kJ_per_mol": 261.3, "entropy_at_298_K_J_per_mol_K": 348, "strongest_harmonic_infrared_bands_[cm⁻¹,km/mol]": [[601, 48], [686, 39], [3026, 85], [3085, 35], [3104, 42]], "atoms_Å": "Zn 0.000 0.000 0.000; C -1.361 -1.353 0.184; H -1.500 -1.903 -0.750; H -2.324 -0.915 0.457; H -1.094 -2.077 0.958; C 2.193 1.277 -1.477; C 1.375 1.355 -0.188; H 2.953 2.063 -1.528; H 2.716 0.322 -1.571; H 1.565 1.383 -2.365; H 0.898 2.337 -0.108; H 2.040 1.283 0.680"}}, {"species": "ZnHMe", "name": "hydrido(methyl)zinc", "formula": "CH4Zn", "spin": "singlet", "starts_relaxed": {"by the learned potential": 24, "by DFT, until clearly higher": 3}, "in_PBE0-D3(BJ)": {"bonds_to_the_centre": [{"ligand": "H", "count": 1, "distances_Å": {"Zn–H": 1.526}, "bond_order": 0.55, "relaxed_force_constant_N_per_m": 220, "ligand's_intrinsic_charge_e": -0.51}, {"ligand": "Me", "count": 1, "distances_Å": {"Zn–C": 1.926}, "bond_order": 0.51, "relaxed_force_constant_N_per_m": 231, "ligand's_intrinsic_charge_e": -0.58}], "angles_degrees": {"C–Zn–H": [180]}, "centre's_charge_e": {"intrinsic": 1.1, "Bader": 0.77}, "dipole_moment_D": 0.49, "highest_filled_level_eV": -7.56, "orbital_gap_eV": 7.21, "zero_point_energy_kJ_per_mol": 108.8, "entropy_at_298_K_J_per_mol_K": 253, "strongest_harmonic_infrared_bands_[cm⁻¹,km/mol]": [[438, 75], [574, 15], [706, 131], [1940, 223], [3123, 22]], "atoms_Å": "Zn 0.000 0.000 0.000; H -0.489 -0.570 1.329; C 0.618 0.719 -1.676; H -0.087 0.501 -2.482; H 1.585 0.294 -1.955; H 0.734 1.804 -1.620"}}, {"species": "C2H4", "name": "ethylene", "formula": "C2H4", "smiles": "C=C", "spin": "singlet"}], "run_times": ["search over shapes, conformers and spins, with the learned potential OrbMol-v2, 3 runs (6 to 12 atoms): 14 to 44 s each on 4 vCPUs (AMD EPYC, Intel Xeon).", "PBE0-D3(BJ) relaxations and vibrations, in the DFT code, 3 runs (6 to 12 atoms): 10 to 94 s each on 4 vCPUs (AMD EPYC).", "single points in four functionals, with PBE0's charges and bond orders, in the DFT code, 4 runs (6 to 12 atoms): 17 to 101 s each on 4 vCPUs (AMD EPYC).", "CCSD(T) in a triple-zeta basis, and MP2 in a quadruple-zeta one, in the DFT code, 2 runs (12 atoms): 35 to 45 s each on 16 vCPUs (AMD EPYC).", "CCSD(T) in a triple-zeta basis, and MP2 in a quadruple-zeta one, in the DFT code (6 atoms): 12 s on 8 vCPUs (AMD EPYC).", "CCSD(T) in a triple-zeta basis, and MP2 in a quadruple-zeta one, in the DFT code (6 atoms): 5 s on 4 vCPUs (AMD EPYC).", "search for the saddle point, with the learned potential OrbMol-v2 (12 atoms): 131 s on 4 vCPUs (AMD EPYC).", "PBE0-D3(BJ) saddle search and vibrations, in the DFT code (12 atoms): 236 s on 4 vCPUs (AMD EPYC)."]}